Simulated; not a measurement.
{"formula": "Ba2TmSbO6", "space_group": "Fm-3m", "property": "orbital make-up of the electronic states", "method": {"name": "r²SCAN, with Löwdin's projections of the states", "program": "our DFT code", "known_error": "In our tests on 61 crystals, our DFT code and VASP agreed within 0.05 eV on a centre and 1 point on a share nine times in ten, but another choice of orbitals often changes a share by 10 to 60% of itself, and typically moves a centre by 0.1 eV, or by 0.3 for an early metal's d and 0.7 for a metal's p."}, "notes": ["Our DFT code projects the states on free atoms' orbitals, made orthogonal by Löwdin's method, and our own script averages over energy, so counts and shares are approximate.", "A shell's centre is the mean energy of the middle 80% of its filled states, over all its element's atoms, and its marks are the means around their 10% and 90% points. Its count includes its share of the bonds, so a formally empty shell has one too.", "What a shell has below the lowest energy that is counted, as in the 2s bands of N, O and F, is left out, so its count can be short.", "Energies are from the valence-band top, and states are counted down to −12 eV, or −17 for Ba 5p and Sb 5s. A shell may have gaps between its marks, so its centre is a mean and needn't be a level. Weight in a distant band can pull a mark far out, and the centre too.", "The shares of the highest filled and the lowest empty state are means over any states that are degenerate with them. Those within 0.3 eV can differ, since a flatter band nearby can outweigh that state.", "The empty d shell of Ba is projected on for the shares, and not for the counts.", "The d shells of Ba and Tm are wide enough to take in part of the neighbours' states, so their weight in the filled states can be too high.", "These states are calculated without spin–orbit coupling, which would split Ba 5p and Sb 5p.", "The remaining notes are on the crystal's structure and ground state.", "Tm is calculated as trivalent, with its 4f electrons held in the core, so their moment and levels are left out. Its PAW file is pslibrary's, regenerated with an added f projector that was set by agreement with VASP.", "Tm's empty 4f level may really lie below the conduction band, and narrow the gap.", "The gap in r²SCAN is usually too narrow, unless a real 4f level lies inside it.", "The ground state's values with spin–orbit coupling are our DFT code's without it, plus the changes that VASP finds in r²SCAN, since our DFT code can't add it with our PAW files that hold 4f electrons in the core."], "caution": "Some of these results are doubtful; see the notes after them.", "structure": {"cell": {"a": 8.371}, "sites": [["Ba", "8c", 0.25, 0.25, 0.25], ["Tm", "4a", 0, 0, 0], ["Sb", "4b", 0.5, 0.5, 0.5], ["O", "24e", 0.2619, 0, 0]], "relaxed_in": "r²SCAN", "starting_structure": "a calculated one from the Open Quantum Materials Database"}, "values": {"filled_shells": {"Ba 5p": {"electrons_per_atom": 5.9, "centre_eV": -10.53, "lower_mark_eV": -10.8, "upper_mark_eV": -9.7}, "Tm 5d": {"electrons_per_atom": 1.4, "centre_eV": -2.53, "lower_mark_eV": -7.1, "upper_mark_eV": -1.2}, "Sb 5s": {"electrons_per_atom": 0.7, "centre_eV": -7.32, "lower_mark_eV": -7.5, "upper_mark_eV": -7.1}, "Sb 5p": {"electrons_per_atom": 1.1, "centre_eV": -4.08, "lower_mark_eV": -4.6, "upper_mark_eV": -3.4}, "O 2p": {"electrons_per_atom": 5.1, "centre_eV": -1.69, "lower_mark_eV": -4.5, "upper_mark_eV": -0.4}}, "shares_within_0.3_eV_of_the_valence_band_top_percent": {"O 2p": 97, "Ba 5d": 2, "the rest": 1}, "shares_within_0.3_eV_of_the_conduction_band_bottom_percent": {"Sb 5s": 28, "O 2p": 24, "the rest": 48}, "shares_of_the_highest_filled_state_percent": {"O 2p": 99, "the rest": 1}, "shares_of_the_lowest_empty_state_percent": {"Sb 5s": 27, "O 2p": 21, "the rest": 52}}, "ground_state": {"method": "r²SCAN", "program": "our DFT code", "energy_above_hull_meV_per_atom": 0, "magnetic_order_without_4f_moments": "none"}, "notes_on_the_results": {"notes": ["The highest energy at which Ba 5p holds most of the states is −10.30 eV, and the next band begins 2.45 eV above that.", "The rest of the states lies in shells that aren't named, such as most elements' outer s, or in no orbital, as between the atoms. At the conduction-band bottom it is so large that the named shells are a poor description. Most metals' empty p shells aren't projected on, so their neighbours' counts and shares take in part of that weight."]}, "run_times": {"this_property": ["Our DFT code, r²SCAN single point with density of states, 2 runs (10 atoms, 5×5×5 k-mesh, 12×12×12 k-mesh for the density of states): 12 to 13 s each on 16 vCPUs (Intel Xeon).", "Of these, the runs added for the analysis of the shells (methods run: r²SCAN) used 3.2 vCPU-minutes.", "Of these, the runs added for the analysis of the band edges (methods run: r²SCAN) used 3.5 vCPU-minutes.", "A calculation may also rest on runs that weren't added for it."]}}